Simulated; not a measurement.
{"formula": "BaMgSiS4", "space_group": "P2_1/m", "property": "spin–orbit splittings at the band edges", "method": {"name": "r²SCAN with spin–orbit coupling", "program": "dft", "known_error": "In our tests on 11 semiconductors with no atom heavier than tellurium, r²SCAN's split-off energies were typically 5% under the measured ones (in Carrier and Wei, arXiv:cond-mat/0403409), while its gaps are usually too narrow, and its spin splittings have had only one test against measurement (Sakano et al., arXiv:1205.3005)."}, "notes": ["The bands, and so the gap, were made self-consistent with spin–orbit coupling, with no atom moved.", "The crystal has an inversion, which with time reversal keeps every level twofold, so no band's spins are split.", "Coordinates of k are in the reciprocal axes of the conventional cell.", "The remaining notes are on the crystal's structure and ground state.", "The gap in r²SCAN is typically 20 to 30% too narrow, by our tests."], "structure": {"cell": {"a": 6.072, "b": 6.831, "c": 8.38, "beta": 106.27}, "sites": [["Ba", "2e", 0.2471, 0.25, 0.067], ["Mg", "2e", 0.1663, 0.25, 0.5163], ["Si", "2e", 0.7777, 0.25, 0.684], ["S", "2e", 0.5357, 0.25, 0.4515], ["S", "2e", 0.6594, 0.25, 0.8971], ["S", "4f", 0.0191, 0.0123, 0.7105]], "relaxed_in": "r²SCAN", "starting_structure": "a calculated one from the Alexandria database"}, "values": {"r²SCAN_gap_without_the_coupling_eV": 2.98, "r²SCAN_gap_with_the_coupling_eV": 2.98, "valence_top_at": "Γ", "conduction_bottom_at": "zone-boundary point k = (0.5, 0, −0.5)", "valence_spin_splitting_meV": 0, "valence_spin_splitting_coefficient_α_eV_Å": 0, "conduction_spin_splitting_meV": 0, "conduction_spin_splitting_coefficient_α_eV_Å": 0}, "ground_state": {"method": "r²SCAN", "program": "dft", "energy_above_hull_meV_per_atom": 78, "magnetic_order": "none"}, "notes_on_the_results": {"notes": ["Without the coupling, neither edge is a threefold level that lies clear of the other bands, so no split-off energy is given."]}, "run_times": {"this_property": ["r²SCAN+SOC single point with band energies (14 atoms, 30 k-points, with a search for the band edges over many further k-points): 13 s on 16 vCPUs (AMD EPYC)."]}}